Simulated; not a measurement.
{"formula": "GaS", "space_group": "R-3m", "property": "point defect", "of": {"defect": "N on S's site"}, "method": {"name": "HSE06 supercell at one k-point, with the atoms held where r²SCAN+rVV10 left them after a search in PBEsol, and corrected for its size", "program": "VASP 6.6.1, with our DFT code for the band gap and the permittivities, and pydefect 0.10.1 for the correction", "known_error": "Only two deep acceptors' levels were checked, which were 0.06 and 0.13 eV deeper than measured."}, "notes": ["Charges from +1 to −1 were calculated, in a supercell of 48 atoms whose images lie 10.8 Å apart. There, at one mean-value k-point, away from Γ, VASP relaxed seven defect structures with PBEsol, and then, with r²SCAN+rVV10, the best at each charge that the defect held. A relaxation stops, often at its first step in the second functional, once it is predicted to gain under 4 meV more in the first or 8 meV in the second, and that gain is counted. One that runs out of steps may have up to 50 meV left. The size correction (after Kumagai and Oba) uses a static permittivity of 5.4 to 9.5 by axis.", "Only the nearest neighbours are listed, so longer bonds may be left out.", "The remaining notes are on the crystal's structure and ground state.", "A real form can lie above another if it is made at high pressure or temperature. DFT can also misrank two forms, as r²SCAN puts rutile above anatase, and hcp Co above bcc.", "The gap in r²SCAN+rVV10 is typically 20 to 30% too narrow, by our tests."], "caution": "Some of these results are doubtful; see the notes after them.", "structure": {"cell": {"a": 3.588, "c": 23.256}, "sites": [["Ga", "6c", 0, 0, 0.0523], ["S", "6c", 0, 0, 0.2351]], "relaxed_in": "r²SCAN+rVV10", "starting_structure": "a calculated one from the Materials Project"}, "values": {"host_band_gap_eV": 2.42, "stable_charges": [0, -1], "transition_levels": [{"charges": "0/-1", "above_valence_band_eV": null, "below_conduction_band_eV": null}]}, "ground_state": {"method": "r²SCAN+rVV10", "program": "our DFT code", "energy_above_hull_meV_per_atom": 6, "magnetic_order": "none"}, "notes_on_the_results": {"notes": ["VASP then ran HSE06 on three of the defect's structures and on the perfect cell, with the atoms held. Those are the states that were stable in r²SCAN or might become so, and the hybrid hasn't tested any other charge. The valence-band top is the perfect cell's highest level, moved by r²SCAN's step from its k-point to the true top, and the gap of 2.4 eV is HSE06's by our DFT code.", "A carrier that is widely spread in r²SCAN isn't shown to be localised in the hybrid. In so small a cell its exchange with itself and the size correction then make its level too deep, so that isn't settled. In our tests such acceptors came out 0.15 to 0.35 eV deeper than measured.", "As the Fermi level rises through the gap, the defect's charge goes from 0 to −1. (0/−1) isn't settled, and came out 0.63 eV above the valence-band top and 1.78 eV below the conduction-band bottom. No positive state was found to be stable in the gap (though the crossing (+1/0) lies only 0.02 eV inside the valence band).", "Counting from the valence-band top, the study from r²SCAN+rVV10's energies, in the same gap, has (0/−1) at 0.41 eV.", "At a charge of −1, it has 3 Ga at 1.92 Å, where S had 3 Ga at 2.33 Å, and lies 0.5 Å off the site. At a charge of 0, with one unpaired electron and 44% of the atoms' spin on one N, it has 3 Ga at 1.93 Å, where S had 3 Ga at 2.33 Å, and lies 0.6 Å off the site.", "HSE06 often makes so wide a gap too narrow, by a few tenths of an eV or, in the widest, by over 2 eV, so levels may lie further from one edge or both than is given, and one just inside the true gap may be missed.", "The remaining notes are on the crystal's structure and ground state.", "The crystal lies 6 meV per atom above another structure of this formula, a measured one (COD 9008966) in space group P6_3/mmc."]}, "run_times": {"this_property": ["Our DFT code, r²SCAN single point, 2 runs (4 atoms): 3 s (100 k-points) and 9 s (512 k-points) on 4 vCPUs (Intel Xeon).", "Our DFT code, r²SCAN single point with band energies, 3 runs (4 atoms): from 3 s (100 k-points, bands at 25 k-points) to 5 s (100 k-points, bands at 94 k-points) on 4 vCPUs, summing to 11 s.", "Our DFT code, HSE06 single point with band energies (4 atoms, 100 k-points, bands at 2 k-points): 8 s on 16 vCPUs (AMD EPYC).", "Our DFT code, r²SCAN DFPT Γ-point phonons, permittivity and Born charges with their ground state (4 atoms, 242 k-points, 512-point k-mesh for the density and further k-points of its own for the field's response): 44 s on 4 vCPUs (Intel Xeon 6975P-C).", "pydefect, finite-size charge corrections, 9 runs: 2 to 3 s each on 4 vCPUs (AMD EPYC), summing to 26 s.", "Its runs, timed or not, include those on the perfect crystal, and the semilocal search for the defect's structures."]}}